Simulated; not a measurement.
{"formula": "AgIn3Sn2S8", "space_group": "R3m", "property": "relaxed structure and formation energy", "method": {"name": "r²SCAN", "program": "dft", "known_error": "On compounds other than oxides and halides in our tests, it missed measured formation enthalpies by 0.06 eV per atom and volumes by 1.6% on average. Its competing phases and elements may have used any of our builds. Put on one zero, their energies agreed within 0.13 meV per atom in nine of ten, but about one magnetic run in fifty ended in another state."}, "notes": ["A learned potential took the relaxation's first steps, and DFT finished it. No distortion of lower symmetry was looked for, except any that an order of spins or orbitals brings, so the crystal may be unstable against one.", "The values with spin–orbit coupling rest on a further run, with no atom moved. All the others leave it out.", "The hull is built from a list of measured and predicted phases of these elements, in the same method. Most of those were relaxed by a learned potential and then loosely by DFT, which in a few left the potential's cell as it was.", "In our tests the cohesive energies of 22 transition metals missed by 0.4 eV per atom on average, and a compound carries its elements' errors in proportion.", "A label such as Sn1 counts that element's sites, in the structure's order.", "Our list of phases has no other structure of this formula, so none was compared.", "r²SCAN puts Cu's and Ag's filled d levels too high, so such a compound's gap is typically 0.6 to 1.1 eV too narrow, and can close."], "caution": "Some of these results are doubtful; see the notes after them.", "structure": {"cell": {"a": 7.982, "c": 18.152}, "sites": [["Ag", "3a", 0, 0, 0], ["In", "9b", 0.1631, 0.8369, 0.2139], ["Sn", "3a", 0, 0, 0.3745], ["Sn", "3a", 0, 0, 0.7734], ["S", "3a", 0, 0, 0.1386], ["S", "3a", 0, 0, 0.6276], ["S", "9b", 0.143, 0.857, 0.4636], ["S", "9b", 0.1791, 0.8209, 0.9603]], "relaxed_in": "r²SCAN", "before_relaxation": {"source": "a calculated one from the Alexandria database", "space_group": "R3m", "cell": {"a": 7.982, "c": 18.744}, "sites": [["Ag", "3a", 0, 0, 0], ["In", "9b", 0.1622, 0.8378, 0.2105], ["Sn", "3a", 0, 0, 0.3722], ["Sn", "3a", 0, 0, 0.7581], ["S", "3a", 0, 0, 0.1359], ["S", "3a", 0, 0, 0.6163], ["S", "9b", 0.1453, 0.8547, 0.4614], ["S", "9b", 0.1789, 0.8211, 0.9576]]}}, "values": {"formation_energy_eV_per_atom": -0.569, "energy_above_hull_meV_per_atom": 57, "cohesive_energy_eV_per_atom": 3.44, "band_gap_eV": 0.0, "states_at_fermi_level_per_eV_per_atom": 0.05, "unenhanced_sommerfeld_coefficient_mJ_per_K2_per_mol_of_atoms": 0.12, "density_g_per_cm3": 4.71, "volume_Å3_per_atom": 23.85, "magnetic_order": "none", "formation_energy_with_spin_orbit_eV_per_atom": -0.565, "band_gap_with_spin_orbit_eV": 0.0, "states_at_fermi_level_with_spin_orbit_per_eV_per_atom": 0.05, "dimensions_of_bonding": 3, "is_polar": true, "nearest_neighbours_Å": {"Ag–S": 2.52, "Sn–S": 2.55, "In–S": 2.63}, "neighbours": {"Ag": "4 S (1 at 2.52 and 3 at 2.58 Å) [AgS₄ tetrahedron, angles 106 to 112°]", "In": "6 S at 2.63 to 2.77 Å [InS₆ octahedron, angles 80 to 98°]", "Sn1": "6 S (3 at 2.55 and 3 at 2.59 Å) [SnS₆ octahedron, angles 84 to 92°]", "Sn2": "4 S (1 at 2.65 and 3 at 2.67 Å) [SnS₄, with angles of 99 and 117°]", "S1": "1 Ag at 2.52 Å and 3 In at 2.64 Å", "S2": "1 Sn at 2.65 Å and 3 In at 2.77 Å", "S3": "2 Sn at 2.55 and 2.67 Å and 2 In at 2.66 Å", "S4": "1 Ag at 2.58 Å, 1 Sn at 2.59 Å and 2 In at 2.63 Å"}, "shortest_distances_of_other_pairs_Å": {"In–Sn": 3.69, "In–In": 3.91}, "lowest_mixture_of_other_formulas": [{"formula": "AgIn5S8", "space_group": "F-43m", "share_of_atoms": 0.5, "formation_energy_eV_per_atom": -0.725, "structure_is_from": "the Materials Project"}, {"formula": "AgInSnS4", "space_group": "Imma", "share_of_atoms": 0.25, "formation_energy_eV_per_atom": -0.561, "structure_is_from": "the Materials Project"}, {"formula": "Sn2S3", "space_group": "Pnma", "share_of_atoms": 0.179, "formation_energy_eV_per_atom": -0.491, "structure_is_from": "the Materials Project"}, {"formula": "SnS", "space_group": "Pnma", "share_of_atoms": 0.071, "formation_energy_eV_per_atom": -0.488, "structure_is_from": "the Materials Project"}], "energy_above_that_mixture_meV_per_atom": 57}, "notes_on_the_results": {"notes": ["The states at the Fermi level are averaged over about 0.1 eV. Its bands overlap so little that this average may be what gives it most of them, so they and the Sommerfeld coefficient are only rough.", "Through its 4 S, Ag shares corners with 9 In and 3 Sn. Through its 6 S, In shares edges with 4 In and 2 Sn, and corners with 3 Ag and 3 Sn. Through its 6 S, Sn1 shares edges with 6 In, and corners with 3 Ag and 3 Sn (Sn–S–Sn 132°). Through its 4 S, Sn2 shares corners with 9 In and 3 Sn (Sn–S–Sn 132°).", "The formation energy is relative to fcc Ag, tetragonal In, grey Sn and orthorhombic S₈.", "No lower state came from starting with parallel spins.", "It has no gap, as the valence and conduction bands overlap, by at least 0.09 eV.", "With spin–orbit coupling it has no gap, as the valence and conduction bands overlap by at least 0.10 eV. Without it there is none, as they overlap by at least 0.09 eV. The two overlaps come from different k-points, so a change in them needn't all be the coupling's."]}, "run_times": {"relaxation_and_ground_state": ["The learned potential PET-MAD, first guess at the structure, which DFT may not use (14 atoms): 10 s on 4 vCPUs (Intel Xeon).", "r²SCAN single point, 4 runs (14 atoms): from 14 s (98 k-points, light settings) to 27 s (98 k-points, spin-polarised, light settings) on 4 vCPUs (AMD EPYC), summing to 84 s.", "r²SCAN single point (14 atoms, 7×7×7 k-mesh): 14 s on 16 vCPUs (AMD EPYC).", "r²SCAN relaxation (14 atoms, 5×5×5 k-mesh, 6 steps): 16 s on 16 vCPUs (AMD EPYC).", "r²SCAN single point with band energies, 2 runs (14 atoms, 5×5×5 k-mesh): 20 s (bands at 91 k-points) and 28 s (bands at 279 k-points) on 16 vCPUs (AMD EPYC).", "r²SCAN single point with band energies (14 atoms, 5×5×5 k-mesh, bands at 22 k-points): 27 s on 4 vCPUs (AMD EPYC).", "r²SCAN single point with density of states (14 atoms, 4×4×4 k-mesh, 8×8×8 k-mesh for the density of states): 12 s on 16 vCPUs (AMD EPYC).", "r²SCAN+SOC single point with density of states (14 atoms, 4×4×4 k-mesh, 8×8×8 k-mesh for the density of states): 1.7 min on 16 vCPUs (AMD EPYC).", "r²SCAN+SOC single point with band energies (14 atoms, 4×4×4 k-mesh, bands at 11 k-points): 21 s on 16 vCPUs (AMD EPYC).", "Together these used 65 vCPU-minutes."]}}